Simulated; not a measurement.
{"formula": "YbPd3", "space_group": "Pm-3m", "property": "magnetic moments under pressure", "method": {"name": "r²SCAN, from cells of slightly less and more volume with the shape and atoms relaxed, at 0 K", "program": "dft", "known_error": "In our tests of r²SCAN on three strongly magnetic metals, the net moment's fall with pressure was within 12% of the measured one in two of them, but three times too small in YFe₂, and in 29 crystals whose d ln m/d ln V was 1 or more, another meta-GGA found no magnetic order in half, and typically differed by a factor of two in the rest."}, "notes": ["The values leave out spin–orbit coupling.", "The remaining notes are on the crystal's structure and ground state.", "r²SCAN binds trivalent Yb too weakly, by about 0.6 eV for each Yb atom beyond its usual error, and divalent YbCl₂ by 0.4, in our tests against measurement. It also puts Yb's filled 4f levels too high, which narrows the gap of a compound of divalent Yb or closes it.", "r²SCAN can give a metal moments that are too large, or that the real one lacks, and can choose the wrong order."], "caution": "Some of these results are doubtful; see the notes after them.", "structure": {"cell": {"a": 4.076}, "sites": [["Yb", "1a", 0, 0, 0], ["Pd", "3c", 0, 0.5, 0.5]], "relaxed_in": "r²SCAN", "starting_structure": "a measured one from the Crystallography Open Database"}, "values": {"log_moment_slope_with_log_volume": null, "hydrostatic_bulk_modulus_GPa": 132}, "ground_state": {"method": "r²SCAN", "program": "dft", "energy_above_hull_meV_per_atom": 0, "magnetic_order": "antiferromagnetic", "kind_of_order_is_decided_in_this_method": false}, "notes_on_the_results": {"notes": ["With 2% less and more volume (steps of 0.02 in ln V), and the shape and atoms relaxed, in the same magnetic order, the pressure changes by +2.78 and −2.50 GPa, which is a bulk modulus of 132 GPa.", "The integral of the spin density's size, which is 0.16 μB per atom, changes by +4.47% when squeezed and by −1.23% when stretched, but some spins turn over, so no slope is given.", "Its elastic constants didn't settle whether the structure is mechanically stable, and these results are for it with its symmetry kept.", "The remaining notes are on the crystal's structure and ground state.", "The magnetic order is undecided, since the lowest states are too close to rank with confidence."]}, "run_times": {"this_property": ["r²SCAN relaxation in a fixed cell, 3 runs (8 atoms, 9×9×9 k-mesh, spin-polarised, 1 step): 33 s to 1.7 min each on 16 vCPUs (AMD EPYC), summing to 2.9 min.", "r²SCAN relaxation in a fixed cell, with its SCF unconverged (8 atoms, 9×9×9 k-mesh, spin-polarised): 71 s on 16 vCPUs (AMD EPYC).", "Together these used 65 vCPU-minutes."]}}